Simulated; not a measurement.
{"formula": "BaIrO3", "space_group": "C2/c", "property": "surface energy and work function", "of": {"face": "(0 0 1)", "termination": "half a plane of Ir, with O at 0.82 Å beneath it as cut"}, "method": {"name": "r²SCAN on a slab", "program": "dft", "known_error": "In our r²SCAN tests on four faces of Fe and Ni, work functions were 0.25 to 1.0 eV too low, and Fe's mean surface energy matched measurement; other magnets' are untested."}, "notes": ["The slab was started in the crystal's magnetic order, and no other was tried at the face.", "The surface stress is rough: in our test on one face of a metal, it went from 0.8 to 1.9 N/m with the mesh and the thickness.", "The moments are sizes, for each element's outermost atoms, however deep those lie. Each is within a sphere whose radius is about 0.4 of its atom's shortest bond, so a change in that bond at the face changes the value by that alone.", "The cut leaves half of one plane on each side, and a face that ends in a whole plane can have very different values.", "The cut breaks 21.0 Ba–O (2.63 to 3.26 Å) and 10.5 Ir–O (2.00 Å) bonds per nm², for the two new faces together.", "The slab is bare and stoichiometric. A learned potential (PET-OMat) chose its cut and starting positions, from which r²SCAN relaxed it. A reconstruction may have been missed, and no other thickness was tried.", "The values leave out spin–orbit coupling.", "The remaining notes are on the crystal's structure and ground state.", "The measured crystal that matches it was made under high pressure, and may be only metastable at normal pressure.", "A real form can lie above another if it is made at high pressure or temperature. DFT can also misrank two forms, as r²SCAN puts rutile above anatase, and hcp Co above bcc.", "Without a U, r²SCAN can turn an insulating oxide or halide with moments into a metal.", "The magnetic orders were compared without spin–orbit coupling, which is strong on Ir, and can change which is lowest.", "r²SCAN can give a metal moments that are too large, or that the real one lacks, and can choose the wrong order."], "caution": "The crystal's structure or ground state is in some doubt; see the notes after the results.", "values": {"surface_energy_J_per_m2": 1.0, "work_function_eV": 4.22, "tensile_surface_stress_averaged_over_directions_N_per_m": -0.9, "outer_atoms_move_out_from_slab_middle_A": {"Ir": -0.81}, "moment_within_spheres_of_topmost_atoms_μB": {"Ir": 0.01}, "their_moment_within_spheres_in_the_crystal_μB": {"Ir": 0.64}}, "structure": {"cell": {"a": 5.76, "b": 9.903, "c": 14.415, "beta": 91.91}, "sites": [["Ba", "4e", 0, 0.0039, 0.25], ["Ba", "8f", 0.0099, 0.3335, 0.5937], ["Ir", "4a", 0, 0, 0], ["Ir", "8f", 0.0102, 0.335, 0.1546], ["O", "4e", 0, 0.4858, 0.25], ["O", "8f", 0.0465, 0.1551, 0.0872], ["O", "8f", 0.2021, 0.0888, 0.9076], ["O", "8f", 0.2197, 0.4098, 0.4428], ["O", "8f", 0.2765, 0.2367, 0.7425]], "relaxed_in": "r²SCAN", "starting_structure": "a measured one from the Crystallography Open Database", "slab": {"atoms": 60, "thickness_A": 14.4, "surface_cell": {"a": 5.73, "b": 9.96, "gamma": 90.4}}}, "ground_state": {"method": "r²SCAN", "program": "dft", "energy_above_hull_meV_per_atom": 36, "magnetic_order": "ferromagnetic"}, "notes_on_the_results": {"notes": ["The remaining notes are on the crystal's structure and ground state.", "The crystal lies 36 meV per atom above another structure of this formula, one from our own calculations in space group Pnma.", "Spin–orbit coupling takes the ground state's density of states at the Fermi level from 0.40 to 0.48 per eV per atom.", "Spin–orbit coupling takes the ground state's largest spin moment from 0.64 to 0.29 μB."]}, "run_times": {"this_property": ["The learned potential PET-OMat, first guess at the structure, which DFT may not use (30 atoms): 12 s on 4 vCPUs (AMD EPYC).", "The learned potential PET-OMat, screening and relaxations of candidate slabs, 4 runs: from 2.3 min (at most 96 atoms, 1 face) to 8.5 min (at most 96 atoms, 11 faces) on 16 vCPUs (AMD EPYC), summing to 17 min.", "r²SCAN relaxation in a fixed cell, 3 runs (spin-polarised, cell with vacuum): from 3.7 min (60 atoms, 28 k-points, 7 steps) to 11 min (90 atoms, 21 k-points, 6 steps) on 16 vCPUs (AMD EPYC), summing to 26 min.", "r²SCAN single point, 2 runs (90 atoms, 40 k-points, spin-polarised, cell with vacuum): 6.5 to 6.8 min each on 32 vCPUs (AMD EPYC).", "r²SCAN single point, 4 runs (spin-polarised): from 3.3 min (30 atoms, 560 k-points) to 8.1 min (60 atoms, 300 k-points) on 16 vCPUs (AMD EPYC), summing to 19 min.", "Together these used 23 vCPU-hours.", "These runs were for 3 cuts of its faces together."]}}